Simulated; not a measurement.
{"formula": "RbSrAsS4", "space_group": "P2_1/m", "property": "electric field gradients and quadrupole couplings", "method": {"name": "r²SCAN+rVV10", "program": "dft", "known_error": "In our tests on 74 crystals, 83 quadrupole couplings of various elements lay typically 10% from the measured ones, and within 25% four times in five, though small ones can be far off."}, "notes": ["The gradients are for atoms at rest. Vzz is the tensor's principal value of largest size. A coupling is the size of eQVzz/h, for the isotope's tabulated quadrupole moment Q (Stone, IAEA, INDC(NDS)-0833, 2021). A site's number counts its element's sites in the structure's order.", "The remaining notes are on the crystal's structure and ground state.", "The gap in r²SCAN+rVV10 is typically 20 to 30% too narrow, by our tests."], "caution": "Some of these results are doubtful; see the notes after them.", "values": {"sites": {"Rb": {"Vzz_1e21_V_per_m2": 2.49, "asymmetry": 0.93, "isotope": "87Rb", "quadrupole_coupling_size_MHz": 8.05, "highest_NQR_line_MHz": 4.56}, "Sr": {"Vzz_1e21_V_per_m2": -3.35, "asymmetry": 0.79, "isotope": "87Sr", "quadrupole_coupling_size_MHz": 24.7, "highest_NQR_line_MHz": 3.9}, "As": {"Vzz_1e21_V_per_m2": 1.44, "asymmetry": 0.04, "Vzz_axis": "towards a neighbouring S", "isotope": "75As", "quadrupole_coupling_size_MHz": 10.8, "highest_NQR_line_MHz": 5.42}, "S1": {"Vzz_1e21_V_per_m2": 20.7, "asymmetry": 0.0, "isotope": "33S", "quadrupole_coupling_size_MHz": 34.7, "highest_NQR_line_MHz": 17.3}, "S2": {"Vzz_1e21_V_per_m2": 21.8, "asymmetry": 0.03, "isotope": "33S", "quadrupole_coupling_size_MHz": 36.5, "highest_NQR_line_MHz": 18.3}, "S3": {"Vzz_1e21_V_per_m2": 21.1, "asymmetry": 0.02, "isotope": "33S", "quadrupole_coupling_size_MHz": 35.4, "highest_NQR_line_MHz": 17.7}}}, "structure": {"cell": {"a": 6.756, "b": 6.772, "c": 8.945, "beta": 107.81}, "sites": [["Rb", "2e", 0.2202, 0.25, 0.4311], ["Sr", "2e", 0.2661, 0.25, 0.9497], ["As", "2e", 0.7027, 0.25, 0.8099], ["S", "2e", 0.8827, 0.25, 0.0574], ["S", "2e", 0.8982, 0.25, 0.6589], ["S", "4f", 0.5025, 0.0035, 0.2331]], "relaxed_in": "r²SCAN+rVV10", "starting_structure": "a calculated one from the Alexandria database"}, "ground_state": {"method": "r²SCAN+rVV10", "program": "dft", "energy_above_hull_meV_per_atom": 0, "magnetic_order": "none"}, "notes_on_the_results": {"notes": ["By Löwdin's projections, As's p orbital along the axis of Vzz holds 0.91 electrons, and the two across it 0.92 each on average. These counts move charge from anions to cations, so they compare only between sites with like neighbours, and to about 0.03 electron. In our tests an imbalance of under 0.2 electron followed the gradient poorly.", "Where the asymmetry is near 1, Vzz's sign and axis say little."]}, "run_times": {"this_property": ["r²SCAN+rVV10 single point with electric field gradients (14 atoms, 96 k-points): 15 s on 16 vCPUs (Intel Xeon).", "r²SCAN+rVV10 single point (14 atoms, 96 k-points): 22 s on 16 vCPUs (Intel Xeon).", "Together these used 9.9 vCPU-minutes."]}}